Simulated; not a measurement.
{"property": "hyperfine couplings of a paramagnetic defect, as ESR and ENDOR would see them", "host": "monoclinic HfO₂", "formula": "HfO2", "defect": "Sn on a site of Hf", "symbol": "Sn_Hf", "charge": 1, "spin_S": "1/2", "method": "Every coupling is calculated by DFT, and not measured, in the plane-wave PAW program VASP 6.6.1 (a patched build), with the tensors as in Szász, Hornos, Marsman and Gali (Phys. Rev. B 88, 075202). Each is under its method's name: the screened hybrid HSE06; DD-PBE0, an unscreened hybrid with a share of 1/ε∞ = 0.22 of exact exchange (with ε∞ from r²SCAN in our DFT code); the meta-GGA r²SCAN; or the GGA PBEsol. With less exact exchange a trapped carrier tends to spread further. The cell has 144 sites, on r²SCAN's lattice from our DFT code, with the Γ point alone, a cutoff of 400 eV and the PAW files Hf_sv, O and Sn_d_GW. The starting structure and the spin came from an earlier search over sites, shapes and spins, in r²SCAN and HSE06 in our DFT code. HSE06 relaxed it at that spin, aiming at forces under 0.05 eV/Å. Each method was then made self-consistent at that one structure and spin, from HSE06's orbitals. The contact term includes VASP's perturbative term for the core's polarisation at O, which VASP finds with a GGA's potential in every method. It leaves out the frozen core's polarisation at Hf and Sn. No quadrupole coupling is given for Hf, as the field gradient there depends too much on the PAW file or on spin–orbit coupling. The calculation is scalar-relativistic, with no spin–orbit coupling, and so has no g shift and no orbital term. It has no vibrations either. Nuclear spins, moments and abundances are from EasySpin's table, after Stone (IAEA INDC(NDS)-0658 and 0650).", "lab_check": "For nuclei other than transition-metal guests' own, the method passed its check against 73 measured couplings of 45 centres: HSE06's median error in a coupling's size was 7%, with 65 within 30%. DD-PBE0's was 7%, r²SCAN's 10% and PBEsol's 19%. HSE06's median error in 16 measured quadrupole couplings' sizes was 8%, and 58 of 71 centres had the point group of their source's model. Signs weren't checked, and many of the measured values were read from abstracts or from others' tables. Another 8 measured centres have no finished calculation.", "known_error": "In tests in HSE06 on a few centres, the largest coupling of the atom with the most spin changed by up to 7% in a cell twice as large (5 centres, in SiC, AlN, Si₃N₄ and HfO₂), by up to 3% with a higher cutoff and finer grids (9 centres), and by under 1% when relaxed further (10). In the first two of those tests, weaker couplings changed by up to 11% and 6%. All of those were at the Γ point. For five more centres in smaller cells of InGaZnO₄, In₂O₃ and ZnO, three of them at a mean-value point, the higher cutoff and finer grids changed none by over 4%. In narrower gaps the spin reaches further, and the errors are larger: for Se⁺ in Si, in PBEsol, 512 sites on a mesh changed the nearest Si's coupling by about 20%, and a weaker one by over a factor of two. Each PAW file was tested on a few small radicals or free ions, against all-electron X2C in PySCF in the same functional, with the coupling's operator by our own code. Each isotope below has VASP's error in a for the worst test with s-like spin, and for the worst with pure p or d spin, whose a comes from polarisation alone, where there was such a test. Those errors are percentages of the all-electron HSE06 value, and a positive one lies on the side away from zero. With p or d spin, much of r²SCAN's and PBEsol's difference from HSE06 in a is this error in the core's treatment, so b and the atoms' spins compare the functionals more fairly. The field gradients weren't tested in that way. Quadrupole couplings of B, Zn, Ga, Ge and In may be somewhat off. Searching 61 defects again, with three times the random moves, found a lower state at 7 of their 183 stable charges (4%).", "definitions": "Couplings are for H = S·A·I, with the state's whole spin S, and include the sign of the isotope's magnetic moment. The isotropic part a is the contact term. The axial part b is half of the dipolar principal value of largest size, so an axial tensor has a + 2b along its axis and a − b across it. At g = 2, 28.0 MHz splits a line by 1 mT. Vzz is the electric field gradient's principal value of largest size, and η is |Vxx − Vyy|/|Vzz|. In the methods other than HSE06, b and Vzz are from the principal values whose axes lie nearest to HSE06's. An atom's spin is the net spin, in electrons, of all the space that is nearer to it than to any other atom, so a vacancy's is shared among its neighbours. The parts by angular momentum are those within its PAW sphere, which misses much of a diffuse orbital and can take in some of a neighbour's. Places are in Å from the defect's middle. They and the axes are in the Cartesian frame of the primitive cell below. A small v is a vacancy.", "structure_in_HSE06": {"in_words": "One Sn lies on a 7-fold site of Hf, with 7 O at 2.03 to 2.33 Å.", "atoms_as_element_x_y_z_spin": ["Sn 0.00 0.00 0.00 -0.01", "O -1.78 -0.95 -0.20 0.02", "O 0.63 -1.34 1.46 0.00", "O -0.82 0.82 -1.75 0.04", "O 1.04 -1.45 -1.14 0.00", "O 1.51 1.20 -0.88 0.00", "O -1.29 1.53 0.82 0.79", "O 1.05 1.18 1.71 0.00"]}, "spin_on_all_atoms_by_element": {"HSE06": {"Hf": -0.03, "O": 1.04, "Sn": -0.01}, "DD-PBE0": {"Hf": -0.03, "O": 1.04, "Sn": -0.01}, "r²SCAN": {"Hf": -0.05, "O": 1.05, "Sn": -0.01}, "PBEsol": {"Hf": -0.05, "O": 1.05, "Sn": 0.0}}, "isotopes": {"¹¹⁹Sn": {"I": "1/2", "γ/2π_MHz/T": -15.966, "natural_abundance_percent": 8.59, "tests_on_radicals": {"with s-like spin": {"all_electron_a_in_HSE06_MHz": -4108, "VASP's_error_percent": {"HSE06": -2, "r²SCAN": -3, "PBEsol": 4}}, "with pure p spin": {"all_electron_a_in_HSE06_MHz": -1134, "VASP's_error_percent": {"HSE06": -9, "r²SCAN": -22, "PBEsol": 8}}, "VASP's_error_in_b_in_HSE06_percent": 0}}, "¹⁷O": {"I": "5/2", "γ/2π_MHz/T": -5.774, "Q_barn": -0.0256, "natural_abundance_percent": 0.038, "tests_on_radicals": {"with s-like spin": {"all_electron_a_in_HSE06_MHz": -275, "VASP's_error_percent": {"HSE06": 3, "r²SCAN": 15, "PBEsol": 6}}, "with pure p spin": {"all_electron_a_in_HSE06_MHz": -58.8, "VASP's_error_percent": {"HSE06": 5, "r²SCAN": 69, "PBEsol": 19}}, "VASP's_error_in_b_in_HSE06_percent": 2}}, "¹⁷⁷Hf": {"I": "7/2", "γ/2π_MHz/T": 1.728, "Q_barn": 3.37, "natural_abundance_percent": 18.6, "tests_on_radicals": {"with pure d spin": "none", "with s-like spin": {"all_electron_a_in_HSE06_MHz": 511, "VASP's_error_percent": {"HSE06": 10, "r²SCAN": 10, "PBEsol": 12}}, "VASP's_error_in_b_in_HSE06_percent": -7}}}, "about_the_shells": "No symmetry was imposed on the runs. The approximate point group has those of the crystal's operations that keep the nearby atoms within 0.07 Å (0.2 Å in a flexible network, if its bonds match), and the main spins and their couplings within 15%, in HSE06 or on a mesh if one was run. Spins and tensors are averaged over it, since the supercell and its k-point often have less symmetry than the defect. Where they split like nuclei by more than that, the group found is too low. A shell is the nuclei of one element that lie about as far from the defect's middle and whose principal values match within about 5% of the largest, by symmetry or by chance. Its values are their mean, and its place, neighbours and axis are those of one of them. Only the defect's own atoms, those with the most spin and the most strongly coupled are given, and none that lies nearly as close to the defect's image in the next cell. The values are for one frozen structure, whose spin can be gathered on fewer atoms than ESR finds. A real centre that hops or tunnels between like distortions shows their average, and one on another of the host's sites may differ.", "approximate_point_group": "C1", "shells": [{"nucleus": "¹¹⁹Sn", "count": 1, "role": "the defect's own", "place_Å": "0.00 0.00 0.00", "from_the_nearest_atom_with_the_most_spin_Å": 2.16, "neighbours": "7 O at 2.03 to 2.33 Å", "spin_on_each_atom": {"HSE06": -0.006, "DD-PBE0": -0.006, "r²SCAN": -0.006, "PBEsol": -0.004}, "spin_in_its_sphere_in_HSE06": {"s": -0.003, "p": -0.006, "d": -0.002, "f": 0.001}, "isotropic_a_MHz": {"HSE06": 124, "DD-PBE0": 125, "r²SCAN": 138, "PBEsol": 129}, "axial_b_MHz": {"HSE06": 5.01, "DD-PBE0": 4.82, "r²SCAN": 4.41, "PBEsol": 3.08}, "principal_values_in_HSE06_MHz": [134, 121, 117], "axis_of_b_in_HSE06": "-0.55 0.74 0.39"}, {"nucleus": "¹⁷O", "count": 1, "role": "the one with the most spin in HSE06", "place_Å": "-1.29 1.53 0.82", "neighbours": "1 Sn at 2.16 Å and 2 Hf at 2.17 to 2.24 Å", "spin_on_each_atom": {"HSE06": 0.793, "DD-PBE0": 0.768, "r²SCAN": 0.589, "PBEsol": 0.423}, "spin_in_its_sphere_in_HSE06": {"s": 0.012, "p": 0.64}, "isotropic_a_MHz": {"HSE06": -47.3, "DD-PBE0": -43.8, "r²SCAN": -70.3, "PBEsol": -16.6}, "core's_part_of_a_in_HSE06_MHz": 101, "axial_b_MHz": {"HSE06": -119, "DD-PBE0": -115, "r²SCAN": -89.2, "PBEsol": -61.9}, "principal_values_in_HSE06_MHz": [-284, 72.3, 70.2], "axis_of_b_in_HSE06": "0.49 0.63 -0.60", "quadrupole_coupling_eQVzz/h_MHz": {"HSE06": -13.0, "DD-PBE0": -12.5, "r²SCAN": -8.71, "PBEsol": -4.9}, "η_in_HSE06": 0.34}, {"nucleus": "¹⁷O", "count": 1, "place_Å": "-1.65 0.78 3.33", "from_the_nearest_atom_with_the_most_spin_Å": 2.65, "neighbours": "3 Hf at 2.04 to 2.20 Å", "spin_on_each_atom": {"HSE06": 0.084, "DD-PBE0": 0.09, "r²SCAN": 0.105, "PBEsol": 0.099}, "spin_in_its_sphere_in_HSE06": {"s": 0.002, "p": 0.076}, "isotropic_a_MHz": {"HSE06": -14.4, "DD-PBE0": -13.7, "r²SCAN": -17.8, "PBEsol": -7.74}, "core's_part_of_a_in_HSE06_MHz": 12.3, "axial_b_MHz": {"HSE06": -14.5, "DD-PBE0": -15.4, "r²SCAN": -17.3, "PBEsol": -15.3}, "principal_values_in_HSE06_MHz": [-43.4, 0.43, -0.11], "axis_of_b_in_HSE06": "-0.20 0.10 0.98", "quadrupole_coupling_eQVzz/h_MHz": {"HSE06": -1.97, "DD-PBE0": -2.04, "r²SCAN": -2.03, "PBEsol": -1.65}, "η_in_HSE06": 0.78}, {"nucleus": "¹⁷O", "count": 1, "place_Å": "-1.73 4.11 -0.23", "from_the_nearest_atom_with_the_most_spin_Å": 2.82, "neighbours": "3 Hf at 2.03 to 2.16 Å", "spin_on_each_atom": {"HSE06": 0.049, "DD-PBE0": 0.053, "r²SCAN": 0.068, "PBEsol": 0.067}, "spin_in_its_sphere_in_HSE06": {"s": 0.001, "p": 0.045}, "isotropic_a_MHz": {"HSE06": -7.16, "DD-PBE0": -6.83, "r²SCAN": -10.0, "PBEsol": -3.71}, "core's_part_of_a_in_HSE06_MHz": 7.31, "axial_b_MHz": {"HSE06": -8.69, "DD-PBE0": -9.28, "r²SCAN": -11.3, "PBEsol": -10.5}, "principal_values_in_HSE06_MHz": [-24.5, 1.73, 1.34], "axis_of_b_in_HSE06": "-0.43 0.90 0.03", "quadrupole_coupling_eQVzz/h_MHz": {"HSE06": -1.25, "DD-PBE0": -1.27, "r²SCAN": -1.29, "PBEsol": -1.09}, "η_in_HSE06": 0.57}, {"nucleus": "¹⁷O", "count": 1, "place_Å": "-0.82 0.82 -1.75", "from_the_nearest_atom_with_the_most_spin_Å": 2.71, "neighbours": "2 Hf at 2.05 to 2.08 Å and 1 Sn at 2.10 Å", "spin_on_each_atom": {"HSE06": 0.037, "DD-PBE0": 0.041, "r²SCAN": 0.062, "PBEsol": 0.065}, "spin_in_its_sphere_in_HSE06": {"s": 0.001, "p": 0.034}, "isotropic_a_MHz": {"HSE06": -4.35, "DD-PBE0": -4.21, "r²SCAN": -7.82, "PBEsol": -2.97}, "core's_part_of_a_in_HSE06_MHz": 5.52, "axial_b_MHz": {"HSE06": -6.93, "DD-PBE0": -7.55, "r²SCAN": -10.6, "PBEsol": -10.4}, "principal_values_in_HSE06_MHz": [-18.2, 2.67, 2.48], "axis_of_b_in_HSE06": "-0.24 0.51 0.83", "quadrupole_coupling_eQVzz/h_MHz": {"HSE06": -1.7, "DD-PBE0": -1.66, "r²SCAN": -1.26, "PBEsol": -1.11}, "η_in_HSE06": 0.68}, {"nucleus": "¹⁷⁷Hf", "count": 1, "place_Å": "-3.06 2.75 0.50", "from_the_nearest_atom_with_the_most_spin_Å": 2.17, "neighbours": "7 O at 2.03 to 2.21 Å", "spin_on_each_atom": {"HSE06": -0.013, "DD-PBE0": -0.013, "r²SCAN": -0.012, "PBEsol": -0.009}, "spin_in_its_sphere_in_HSE06": {"p": -0.001, "d": -0.012}, "isotropic_a_MHz": {"HSE06": -16.6, "DD-PBE0": -16.0, "r²SCAN": -14.5, "PBEsol": -10.4}, "axial_b_MHz": {"HSE06": -0.69, "DD-PBE0": -0.66, "r²SCAN": -0.52, "PBEsol": -0.31}, "principal_values_in_HSE06_MHz": [-17.9, -16.4, -15.3]}, {"nucleus": "¹⁷⁷Hf", "count": 1, "place_Å": "-0.44 2.32 2.74", "from_the_nearest_atom_with_the_most_spin_Å": 2.24, "neighbours": "7 O at 2.04 to 2.24 Å", "spin_on_each_atom": {"HSE06": -0.013, "DD-PBE0": -0.012, "r²SCAN": -0.012, "PBEsol": -0.008}, "spin_in_its_sphere_in_HSE06": {"p": -0.001, "d": -0.012}, "isotropic_a_MHz": {"HSE06": -14.2, "DD-PBE0": -13.9, "r²SCAN": -13.0, "PBEsol": -9.89}, "axial_b_MHz": {"HSE06": -0.71, "DD-PBE0": -0.69, "r²SCAN": -0.56, "PBEsol": -0.34}, "principal_values_in_HSE06_MHz": [-15.6, -13.9, -13.1], "axis_of_b_in_HSE06": "0.35 0.55 0.76"}, {"nucleus": "¹⁷O", "count": 1, "place_Å": "-1.78 -0.95 -0.20", "from_the_nearest_atom_with_the_most_spin_Å": 2.73, "neighbours": "1 Sn at 2.03 Å and 2 Hf at 2.05 to 2.15 Å", "spin_on_each_atom": {"HSE06": 0.022, "DD-PBE0": 0.025, "r²SCAN": 0.041, "PBEsol": 0.047}, "spin_in_its_sphere_in_HSE06": {"s": 0.001, "p": 0.021}, "isotropic_a_MHz": {"HSE06": -3.28, "DD-PBE0": -3.21, "r²SCAN": -5.68, "PBEsol": -2.73}, "core's_part_of_a_in_HSE06_MHz": 3.36, "axial_b_MHz": {"HSE06": -4.48, "DD-PBE0": -4.89, "r²SCAN": -7.19, "PBEsol": -7.61}, "principal_values_in_HSE06_MHz": [-12.2, 1.42, 0.97], "axis_of_b_in_HSE06": "-0.08 0.82 0.57", "quadrupole_coupling_eQVzz/h_MHz": {"HSE06": -3.24, "DD-PBE0": -3.18, "r²SCAN": -2.7, "PBEsol": -2.55}, "η_in_HSE06": 0.26}], "agreement_between_methods": {"about": "Each is against HSE06. The overlap is 1 − Σ|s − s′|/Σ(|s| + |s′|) over all atoms, and is 1 where their spins are the same. The counts and the mean are over the shells above that have a principal value of 5 MHz or more in HSE06, and the mean is of the changes' sizes, in the principal value whose axis lies nearest to that of HSE06's largest. DD-PBE0 has nearly HSE06's share of exact exchange in this host, so their agreement is little test.", "DD-PBE0": {"overlap_of_the_atoms'_spins": 0.98, "shells_with_the_same_sign_of_a": "8 of 8", "same_strongest_shell": true, "mean_change_in_the_largest_principal_value_percent": 3}, "r²SCAN": {"overlap_of_the_atoms'_spins": 0.8, "shells_with_the_same_sign_of_a": "8 of 8", "same_strongest_shell": true, "mean_change_in_the_largest_principal_value_percent": 28}, "PBEsol": {"overlap_of_the_atoms'_spins": 0.64, "shells_with_the_same_sign_of_a": "8 of 8", "same_strongest_shell": true, "mean_change_in_the_largest_principal_value_percent": 26}}, "host_crystal": {"space_group": "P2_1/c", "primitive_cell_Å": ["5.1136 0.0000 -0.0068", "0.0000 5.1816 0.0000", "-0.8647 0.0000 5.2237"], "supercell_matrix": [[-1, 2, -1], [1, 2, 1], [2, -1, -1]], "nearest_image_Å": 12.4}, "run_times": ["a rough start in PBEsol or PBEsol+U, an HSE06 relaxation, and the couplings in HSE06 and then in the three other methods, in VASP (144 atoms): 9,375 s on 16 vCPUs (AMD EPYC)."]}